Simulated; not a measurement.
{"formula": "La15FeGe9", "space_group": "P6_3mc", "property": "magnetic moments under pressure", "method": {"name": "r²SCAN, from cells of slightly less and more volume with the shape and atoms relaxed, at 0 K", "program": "dft", "known_error": "In our tests of r²SCAN on three strongly magnetic metals, the net moment's fall with pressure was within 12% of the measured one in two of them, but three times too small in YFe₂, and in 29 crystals whose d ln m/d ln V was 1 or more, another meta-GGA found no magnetic order in half, and typically differed by a factor of two in the rest."}, "notes": ["The remaining notes are on the crystal's structure and ground state.", "r²SCAN puts the magnetic metals Cr, Fe and Co too low in energy beside many of their compounds, so one that has been made can seem unstable, most of all where that element is among its competing phases."], "caution": "Some of these results are doubtful; see the notes after them.", "structure": {"cell": {"a": 15.388, "c": 7.276}, "sites": [["La", "6c", 0.0818, 0.9182, 0], ["La", "6c", 0.2537, 0.7463, 0.3962], ["La", "6c", 0.4142, 0.5858, 0.9543], ["La", "12d", 0.0221, 0.3454, 0.6992], ["Fe", "2b", "1/3", "2/3", 0.2649], ["Ge", "6c", 0.1322, 0.8678, 0.4242], ["Ge", "6c", 0.198, 0.802, -0.0089], ["Ge", "6c", 0.4698, 0.5302, 0.4437]], "relaxed_in": "r²SCAN", "starting_structure": "a calculated one from the Materials Project"}, "values": {"log_moment_slope_with_log_volume": -2.08, "hydrostatic_bulk_modulus_GPa": 49.2}, "ground_state": {"method": "r²SCAN", "program": "dft", "energy_above_hull_meV_per_atom": 92, "magnetic_order": "ferromagnetic"}, "notes_on_the_results": {"notes": ["With 2% less and more volume (steps of 0.02 in ln V), and the shape and atoms relaxed, in the same magnetic order, the pressure changes by +1.02 and −0.95 GPa, which is a bulk modulus of 49.2 GPa. Each 1% of volume changes a by 0.23% and c by 0.54%.", "The integral of the spin density's size, which is 0.06 μB per atom, changes by +3.41% when squeezed and by −4.90% when stretched, so d ln m/d ln V is −2.08. The net moment changes by +0.048 and −0.072 μB per formula unit.", "Its elastic constants didn't settle whether the structure is mechanically stable, and these results are for it with its symmetry kept.", "The remaining notes are on the crystal's structure and ground state.", "The crystal's relaxation moved far from the starting structure.", "DFT often gives a metal weak moments that the real one lacks, so this one's may not be real."]}, "run_times": {"this_property": ["r²SCAN relaxation in a fixed cell, 5 runs (50 atoms, 112 k-points, spin-polarised): from 35 min (3 steps) to 72 min (6 steps) on 16 vCPUs (AMD EPYC), summing to 4.5 h."]}}